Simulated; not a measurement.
{"formula": "Ba2BiIr3O12", "space_group": "C2/m", "property": "relaxed structure and formation energy", "method": {"name": "r²SCAN", "program": "dft", "known_error": "On oxides and halides in our tests, it missed measured formation enthalpies by 0.07 eV per atom and volumes by 1% on average. Its competing phases and elements may have used any of our builds. Put on one zero, their energies agreed within 0.13 meV per atom in nine of ten, but about one magnetic run in fifty ended in another state."}, "notes": ["A learned potential took the relaxation's first steps, and DFT finished it. No distortion of lower symmetry was looked for, except any that an order of spins or orbitals brings, so the crystal may be unstable against one.", "The values with spin–orbit coupling rest on a further run, with no atom moved and the spins started along c. All the others leave it out.", "The hull is built from a list of measured and predicted phases of these elements, in the same method. Most of those were relaxed by a learned potential and then loosely by DFT, which in a few left the potential's cell as it was.", "In our tests the cohesive energies of 22 transition metals missed by 0.4 eV per atom on average, and a compound carries its elements' errors in proportion.", "Without spin–orbit coupling, which lowers free atoms of Tl, Pb, Bi and Po, the cohesive energy is too high.", "The states at the Fermi level are averaged over about 0.1 eV.", "A label such as Ir1 counts that element's sites, in the structure's order.", "The formation energy is relative to bcc Ba, rhombohedral Bi, fcc Ir and O₂ molecules.", "Our list of phases has no other structure of this formula, so none was compared.", "Without a U, r²SCAN can turn an insulating oxide or halide with moments into a metal.", "The magnetic orders were compared without spin–orbit coupling, which is strong on Ir, and can change which is lowest.", "r²SCAN can give a metal moments that are too large, or that the real one lacks, and can choose the wrong order."], "caution": "Some of these results are doubtful; see the notes after them.", "values": {"formation_energy_eV_per_atom": -1.413, "energy_above_hull_meV_per_atom": 39, "cohesive_energy_eV_per_atom": 4.85, "band_gap_eV": 0.0, "states_at_fermi_level_per_eV_per_atom": 0.33, "unenhanced_sommerfeld_coefficient_mJ_per_K2_per_mol_of_atoms": 0.77, "density_g_per_cm3": 8.23, "volume_Å3_per_atom": 14.03, "magnetic_order": "antiferromagnetic", "kind_of_order_is_decided_in_this_method": true, "net_moment_μB_per_formula_unit": 0.0, "formation_energy_with_spin_orbit_eV_per_atom": -1.404, "band_gap_with_spin_orbit_eV": 0.0, "states_at_fermi_level_with_spin_orbit_per_eV_per_atom": 0.38, "dimensions_of_bonding": 3, "is_polar": false, "nearest_neighbours_Å": {"Ir–O": 1.89, "Bi–O": 2.19, "Ba–O": 2.72}, "neighbours": {"Ba": "12 O at 2.72 to 3.50 Å [3 more O at 3.84 to 3.85 Å]", "Bi": "8 O (2 at 2.19, 2 at 2.44 and 4 at 2.46 Å)", "Ir1": "6 O (4 at 1.95 and 2 at 1.97 Å) [IrO₆ octahedron, angles 80 to 100°]", "Ir2": "6 O (2 at 1.89, 2 at 1.92 and 2 at 1.93 Å) [IrO₆ octahedron, angles 80 to 100°]", "O1": "1 Ir at 1.97 Å, 1 Bi at 2.19 Å (Ir–O–Bi 122°) and 3 Ba (1 at 2.95 and 2 at 3.50 Å)", "O2": "2 Ir at 1.92 Å (131° apart) and 1 Bi at 2.44 Å", "O3": "1 Ir at 1.89 Å, 1 Bi at 2.46 Å and 2 Ba at 2.72 and 2.77 Å", "O4": "2 Ir at 1.93 and 1.95 Å (133° apart) and 2 Ba at 3.07 and 3.26 Å"}, "shortest_distances_of_other_pairs_Å": {"Ir–Ir": 3.5, "Bi–Ir": 3.52, "Ba–Ir": 3.9}, "lowest_mixture_of_other_formulas": [{"formula": "Ba4Ir6O19", "space_group": "I23", "share_of_atoms": 0.644, "formation_energy_eV_per_atom": -1.574, "structure_is_by_analogy": true}, {"formula": "Bi3IrO7", "space_group": "P-1", "share_of_atoms": 0.204, "formation_energy_eV_per_atom": -1.172, "structure_is_by_analogy": true}, {"formula": "Ba3Ir2O9", "space_group": "R-3c", "share_of_atoms": 0.104, "formation_energy_eV_per_atom": -1.912, "structure_is_from": "Alexandria"}, {"formula": "O2", "space_group": "C2/m", "share_of_atoms": 0.048, "formation_energy_eV_per_atom": -0.028, "structure_is_from": "the Materials Project"}], "energy_above_that_mixture_meV_per_atom": 39}, "structure": {"cell": {"a": 12.221, "b": 6.993, "c": 7.278, "beta": 125.68}, "sites": [["Ba", "4i", 0.3984, 0, 0.6557], ["Bi", "2a", 0, 0, 0], ["Ir", "2c", 0, 0, 0.5], ["Ir", "4e", 0.25, 0.25, 0], ["O", "4i", 0.1012, 0, 0.3664], ["O", "4i", 0.2228, 0, 0.077], ["O", "8j", 0.1091, 0.3051, 0.0277], ["O", "8j", 0.1167, 0.2142, 0.6792]], "relaxed_in": "r²SCAN", "before_relaxation": {"source": "a calculated one from the Alexandria database", "space_group": "R-3m", "cell": {"a": 7.276, "c": 17.345}, "sites": [["Ba", "6c", 0, 0, 0.3863], ["Bi", "3a", 0, 0, 0], ["Ir", "9d", 0.5, 0, 0.5], ["O", "18h", 0.1393, 0.8607, 0.1638], ["O", "18h", 0.1641, 0.8359, 0.7217]]}}, "notes_on_the_results": {"notes": ["The crystal's relaxation began in space group R-3m with 18 atoms in the primitive cell, and didn't keep that symmetry.", "Through its 12 O, Ba shares faces with 2 Ba, 2 Bi and 2 Ir, edges with 2 Ba, 1 Bi and 4 Ir, and corners with 2 Ba and 3 Ir. Through its 8 O, Bi shares faces with 4 Ba, edges with 2 Ba and 4 Ir, and corners with 2 Ir. Through its 6 O, Ir1 shares faces with 4 Ba, and corners with 2 Ba, 2 Bi and 4 Ir (Ir–O–Ir 133°). Through its 6 O, Ir2 shares edges with 4 Ba and 2 Bi, and corners with 2 Ba and 4 Ir (Ir–O–Ir 131 to 133°).", "Against the structure on which the magnetic orders were first compared, the lowest one's relaxation strains the crystal by up to 2.6% and shifts atoms by up to 0.80 Å."]}, "run_times": {"relaxation_and_ground_state": ["The learned potential PET-MAD, first guess at the structure, which DFT may not use (18 atoms): 17 s on 4 vCPUs (AMD EPYC).", "r²SCAN single point, 6 runs (18 atoms): from 12 s (5×5×5 k-mesh, light settings) to 27 s (128 k-points, spin-polarised, light settings) on 4 vCPUs (AMD EPYC), summing to 2.1 min.", "r²SCAN single point, 20 runs (spin-polarised): from 11 s (18 atoms, 5×5×5 k-mesh, light settings) to 99 s (36 atoms, 196 k-points) on 16 vCPUs (AMD EPYC), summing to 10 min.", "r²SCAN relaxation, 8 runs (spin-polarised): from 36 s (18 atoms, 196 k-points, 10 steps) to 2.3 min (36 atoms, 108 k-points, 17 steps) on 16 vCPUs (AMD EPYC), summing to 11 min.", "r²SCAN single point with band energies (36 atoms, 196 k-points, bands at 154 k-points, spin-polarised): 2.3 min on 16 vCPUs (AMD EPYC).", "r²SCAN single point with density of states (36 atoms, 50 k-points, 400-point k-mesh for the density of states, spin-polarised): 98 s on 16 vCPUs (AMD EPYC).", "r²SCAN+SOC single point with density of states (36 atoms, 50 k-points, 400-point k-mesh for the density of states): 4.0 min on 16 vCPUs (AMD EPYC).", "Together these used 7.8 vCPU-hours."]}}